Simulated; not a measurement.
{"material": "amorphous Nb₀.₈Mg₀.₂O₁.₆N₀.₄ on GaN", "family": "amorphous insulators on GaN and silicon carbide", "design": {"channel": "GaN", "host": "Nb", "guest": "Mg", "share": 0.2, "nitrogen": 0.2}, "what": "band alignment of amorphous Nb₀.₈Mg₀.₂O₁.₆N₀.₄ on GaN(0001)", "method": "The line-up is the mean of 10 stacks in r²SCAN, and the insulator's edges are the median of 6 vibrating cells in dielectric-dependent PBE0. All were quenched with the learned potential PET-MAD. The channel's edges are HSE06's, with spin–orbit coupling. The code is our DFT code, but for the channel's lattice and spin–orbit shift and the permittivity, which are VASP's. The interfaces are abrupt, with no interlayer. A stack has a gap if r²SCAN gives it over 0.3 eV at its one k-point. The others are averaged in, and the barriers are unsound if they are the majority. The optical permittivity is from r²SCAN in VASP.", "check_against_measurements": {"summary": "Barriers for holes were compared with 18 photoemission values from three groups, mostly of simple oxides on GaN. A change of insulator within one group's values was 0.63 eV off, against 1.03 eV for predicting no change, but among the metal oxides alone it was hardly better than predicting no change. Barriers for electrons failed the same check (1.6 eV off, no better than no change), and oxynitrides, the interface's own dipole and the other properties are unchecked.", "properties": {"barrier for holes": {"bar": "missed, with an error in a change of 0.63 eV, where 0.5 was allowed and predicting no change gives 1.03", "least_change_taken_as_resolved": "0.65 eV"}}, "failed": {"barrier for electrons": "an error in a change of 1.63 eV, against a bar of 0.50 and 1.60 for predicting no change"}}, "known_limit": "Against 12 measured cases on GaN and SiC, ten of this method's conduction edges were within about 0.8 eV, as often high as low. MgO's was about 3 eV too low, and that of an oxide of Al and Ti 1.5 eV too high. So a change in the barrier for electrons between insulators was no better than predicting none.", "caveats": ["By our own rule, a cell is partly crystallised if its cations' strongest Bragg peak is over half a perfect crystal's. Glassy ones have 0.15 to 0.4 of it, and some lie between.", "The hybrid's gaps of these glasses can miss those of real films by about 2 eV either way. Silica's is 9.9 eV against a measured 8.9 (Afanas'ev and Stesmans, 2000), and MgO's barriers on GaN are 2.3 eV for holes and 0.1 for electrons, against a measured 1.2 and 2.8 (Supardan and colleagues, 2019)."], "percent_of_stacks_with_a_gap": 100.0, "channel_gap_ev": 3.154, "values": {"electron_barrier_ev": 0.618, "hole_barrier_ev": 0.242, "insulator_gap_ev": 4.015}, "standard_errors_of_sampling": {"electron_barrier_ev": 0.099, "hole_barrier_ev": 0.103, "insulator_gap_ev": 0.057}, "partly_crystallised_but_counted_with_the_rest": {"stacks": "0 of 10", "cells_of_the_glass": "0 of 6"}, "definitions": "The barrier for holes is the channel's valence edge less the insulator's, and that for electrons is the insulator's conduction edge less the channel's. By our own rule, the glass's valence edge passes over one filled level for every 20 anions, which in oxides usually puts it 0.2 to 0.7 eV under the highest, and with nitrogen can put it further. Its conduction edge passes over up to as many empty levels that are spread over fewer than ten atoms.", "run_times": ["r²SCAN and HSE06 on the channel's crystal in our DFT code (4 atoms): 11 s on 16 vCPUs (Intel Xeon).", "melt, quench and vibrations of the glass with PET-MAD, 6 runs (105 atoms): 1,789 to 2,000 s each on 4 vCPUs (AMD EPYC).", "r²SCAN relaxation of the glass in our DFT code, 6 runs (105 atoms): 423 to 779 s each on 16 vCPUs (AMD EPYC, Intel Xeon).", "levels of the glass in our DFT code, once with HSE06 and twice with dielectric-dependent PBE0, 6 runs (105 atoms): 432 to 532 s each on 16 vCPUs (AMD EPYC, Intel Xeon).", "melt and quench of the insulator on the channel with PET-MAD, 10 runs (281 atoms): 1,163 to 2,845 s each on 16 vCPUs (AMD EPYC).", "r²SCAN relaxation of the stack in our DFT code, 10 runs (371 atoms): 392 to 809 s each on 16 vCPUs (AMD EPYC, Intel Xeon)."]}